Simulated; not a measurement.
{"film": "Mo", "face": "Mo(110)", "precursor": "MoO2(acac)2", "co_reactants": ["O3"], "abbreviations": {"Hacac": "acetylacetone (enol), C5H8O2", "acac": "acetylacetonate, C5H7O2"}, "about": "A calculated cycle of thermal atomic layer deposition (ALD), in growth on one face of the film itself, so it says nothing of nucleation on another material. Its values are calculated, and use a measurement only where they say so. The precursor and the process may never have been tried, and volatility wasn't calculated. * marks an adsorbed species, (g) a gas and (s) a solid. Formulas show which atoms are joined, and no multiple bonds.", "caveat": "In rev-vdW-DF2's tests of this slab with Cl, CO and an adatom, a finer k-mesh than the energies' moved an energy of adsorption by up to 0.03 eV (1.5%), a wider cell (where the site was the same) by 0.02 eV (0.8%), and more held layers by 0.02 eV (0.9%), where the percentages are of those energies' mean size.", "series": ["Thermal ALD on Mo(110) with O3, in which the metal's precursor changes", "Thermal ALD on Mo(110) from MoO2(acac)2, in which the co-reactant changes", "Thermal ALD from MoO2(acac)2 and O3, in which the film or its face changes"], "conditions": "MoO2(acac)2 at 10 Pa for 2 s, then O3 at 100 Pa for 10 s, each followed by 5 s in vacuum.", "method": {"slab": "The slab was cut from the crystal at rev-vdW-DF2's lattice (a = 3.149 Å), and is 6.7 Å thick, with its lowest 50% of atoms held.", "dft": "Plane-wave PAW DFT in our DFT code. Each adsorbed fragment and each step was calculated alone on a slab about 11 to 14 Å wide. Learned potentials proposed poses and paths, and rev-vdW-DF2 gave the structures and the adsorbates' harmonic vibrations. r²SCAN+rVV10, optB88-vdW and RPBE are single points on those. optB88-vdW is close kin to rev-vdW-DF2, so their agreement shows little. RPBE has no dispersion, and can leave a molecule unbound on those structures, which acts as a false barrier to its landing, so its kinetics means little for bulky precursors.", "network": "The steps were listed by rule: the loss of each ligand, the scissions of small fragments, chosen transfers of H and of ligands, and the ways to volatile products. A step outside that list may be faster. A metal complex or silane that any of our cycles doses is taken only in the pose in which it lands, even where a step makes it on the face. Some have a form that is lower by 0.2 to about 2 eV, so such a step can be far too slow. A larger ligand breaks down only by the one or two routes that a rough search with the learned potential PET-MAD found easiest, and takes H in one order. That choice matters: for one Ru precursor, adding other cycles' carbon fragments cut the growth 7 to 600 times, and the precursor's own deposition thousands of times.", "rates": "Harmonic transition-state theory, on the adsorbates' own modes less a saddle's lowest, with those under 50 cm⁻¹ raised to that, and ideal gases with their full entropy. There's no tunnelling, and equivalent paths count once. Diffusion and a molecule's landing in its adsorbed state are assumed to have no barrier. An atom joins or leaves a solid, with no barrier, as a bare adatom. On a flat face a lone one usually lies well above the solid, so the last ligand may leave more easily at a real step or island. A metal atom can also do so with one of the face's O, as at a kink, and in a further run with one halogen. Either can give etching, which may or may not be real. Where DFT's layers of a compound film's own elements, or of Al or Zn, gather into islands, atoms also pass straight between those and the solids, which can speed etching as well as growth, though a step's values are a lone adatom's. Other atoms first have to leave theirs.", "simulation": "Our own mean-field rate equations, with 15 sites a nm² and nothing fitted to measurements, ran from the clean face for up to 100 cycles. Residues can go on building up for thousands, so even a growth that isn't marked as still changing may later fall, or stop. By-products never return, one with a metal, Si or B but no C or H leaves no faster than its vapour pressure in that functional allows (where it isn't also a reactant, and the calculated solids and 100 Pa of O2 can make it up; RPBE's is often many powers of ten above the others', and can give false etching), and the face keeps its structure. In a cycle, residues stay on top and block the face, and a solid that their chemical potentials favour is only noted. The precursor was also run by itself, on the steps that all its cycles on this face share, and once more with its metal's carbides, nitrides, oxides and phosphides free to grow and one atomic layer of the film within reach. Any carbon of its own can also become graphite, with no barrier, in a third such run, and in no other. In those three its own O, and its N except on a nitride, are crowded as its other fragments are. No other solid has a surface of its own, so the model can miss the growth of an oxide that ends a real window. The cycles ended sooner only where they repeated exactly, or were very slow to integrate. Any others are marked as still changing if their deposit varied by over 5% plus 0.005 atoms a nm² in the last 30, unless they swing. A swing's mean can depend on the time steps. Bare foreign adatoms that are under 1e-20 a site name no solid, unless the face also holds islands of them, or bare carbon chains.", "crowding": "A fragment's binding weakens as in DFT's layers of it, or of one with the same two or more atoms other than H, and steeply beyond the densest, which a small cell can make too sharp for a large ligand. Any other, and NH3, is raised by the layer's spreading pressure times its van der Waals footprint, and if it's volatile by at most its binding. Any attraction in DFT's layers is left out, unless single atoms gather into islands. A gas with a calculated vapour pressure counts as volatile above 1e-4 Pa, a sharp switch that can itself start or stop the growth. Only this cycle's own layers lend their curves, so another cycle on this face may crowd the same fragment differently. A molecule that may lie on top of the layer takes almost no room, so one that evaporates slowly can pile up past a layer. A metal complex's saddle is raised as its reactants are, and any other by the mean of its two sides. There are no hydrogen bonds between unlike species, so NH3 and H2O are hindered too much. In 5678 of our rev-vdW-DF2 calculations of a fragment or a saddle in a layer of another, made after this rule was chosen, the mean rise was 0.52 eV, and 0.80 eV by this rule, whose mean error was 0.50 eV (77% of the rises' mean size). 40% of those layers were of O, CO, Cl or F, and 75% on pure metals. A full layer can jam, since a step's products need their whole size in it, which can give a false lack of growth. Growth can be very sensitive to those sizes: making one residue 7% smaller cut one cycle's a hundredfold, and giving fragments that differ only in H their own sizes, in place of one, moved some onsets by over 200 K, in several functionals alike. The model also assumes that H crowds only H, that bare metal atoms crowd only each other, that a co-reactant's own O, N, halogen, Si, B, Al or Zn species crowd only each other (but for O beside a halide or oxide precursor), and that all the rest crowd each other. In DFT's layers those groups do crowd each other. The assumption stands in for a real layer's defects and for reactions on top of it, so the groups' amounts can add up to more than a real face holds. One further run has a single group. Where a layer was calculated in two cells, and its lone fragment binds more strongly in the wider one than in the narrower, that gain is left out, as is any smaller repulsion."}, "checks_against_measurements": ["This model missed our pass mark against published processes (70% of each outcome right, and temperatures within 50 K, better than guessing their median and 75% in order). So did an earlier version, whose cases guided its changes. It ran at its own doses, on flat faces, and is fitted to no case, but wasn't built blind to any. Growth counted, self-limited or not, at any temperature that the paper tried, unless one foreign solid stayed favoured. The figures are rev-vdW-DF2's. Its new cases are too few for a pass. Of 6 processes that grew the metal, it grew it in 3, but all of those are just old cases with one more dose. In 6 that grew an oxide or a nitride, it grew no metal, but nothing else either. For 7 precursors, its temperatures of decomposition were a mean 219 K from the published ones (42% of the absolute temperature; +162 K with its sign), or 120 K (23%; +40 K) if their carbon can become graphite, against 85 K for guessing their median. Many of the published ones are only upper bounds, and one is disputed. On the old cases, which are no test of the changes, it grew the metal in 19 of the 24 that did (RPBE in 4, and rev-vdW-DF2 in 2 if every adsorbate crowds every other), and wrongly in 3 of the 11 that didn't. It was off by 78 K (16%; +58 K) in 18 lowest reported temperatures of growth, against 47 K for guessing, and by 267 K (50%; +255 K) in 8 of decomposition, or 126 K (24%; +37 K) with graphite, against 86 K. Temperatures outside 50 to 650 °C count as those ends, and without graphite 9 of the 15 precursors didn't decompose below 650 °C. Most of the processes that grew the metal burn the ligands of Ru, Rh or Ir, and none confirms the model's growth from a chloride, or of a silicide or an aluminide.", "The model also missed our pass mark on published processes for Co, Cu, Ni, Pt, W and four nitrides, with no silicide or aluminide among them. They were listed beforehand, but the model was then changed after runs on closely related cycles, and a few weren't calculated. In rev-vdW-DF2 it grew the metal in 13 of 15 that did (7 if every adsorbate crowds every other, and 4 in RPBE), though two of those were only a Cu precursor's own decomposition. The count stayed at 13 until more of nitrogen's steps were added, which made it 14, but that came after these results had been seen, so the gain is no test. It grew the metal in just 2 of 12 more that had been set aside as poorer tests. It grew a conducting nitride in 2 of 10 that did, and only from 450 °C. Of 28 that gave an oxide, another nitride or nothing, it wrongly grew the conductor in 11 (4 with that crowding), and nothing in 14. With O₂ or O₃ as the only co-reactant, all 12 processes of Co, Cu, Ni and W really gave oxides, but it gave the metal in 7. It was off by a mean 122 K (23% of the absolute temperature; +89 K with its sign) in 11 lowest reported temperatures of growth, most of all on the nitrides, against 79 K for guessing their median. In 11 temperatures of decomposition, many only bounds and none on Cu or Ni, it was off by 264 K (51%; +264 K), or 135 K (26%; +84 K) with graphite, against 66 K. Those figures count as 650 °C the 2 that didn't grow below that, and the 7 that didn't decompose (1 with graphite).", "Every one was too far uphill in every method, so the methods' spread doesn't show this error. VASP repeated three of them in all but RPBE, and was a further 0.05 to 0.36 eV uphill (2% to 13% of the error). In rev-vdW-DF2, 93 differences between them of over 0.3 eV (5.1 on average) were 15% off, and 95% had the right sign. So rev-vdW-DF2 missed our pass mark (0.5 eV and 15%). For 3 that burn two precursors' ligands, the mean absolute error was 5.53 eV (8.9% of the mean size) in rev-vdW-DF2, 4.46 (7.1%) in r²SCAN+rVV10, 5.67 (9.1%) in optB88-vdW and 4.88 (7.8%) in RPBE. So rev-vdW-DF2 missed our pass mark (the same).", "Against 15 barriers of small molecules on Ru, Rh, Ir and NiAl, derived from measurements (three are those of functionals that match molecular beams, one of them RPBE), the mean absolute error was 0.41 eV (46% of the mean size) in rev-vdW-DF2, 0.50 (55%) in r²SCAN+rVV10, 0.35 (39%) in optB88-vdW and 0.16 (18%) in RPBE. On average rev-vdW-DF2 put the 7 from the gas 0.56 eV (77%) too low, the 5 splittings on the surface 0.29 eV (31%) too low and the 3 recombinations 0.28 eV (22%) too high. In rev-vdW-DF2, 29 differences between them of over 0.2 eV (0.87 on average) were 58% off, and 86% had the right sign. So rev-vdW-DF2 missed our pass mark (0.2 eV and 25%, with differences under 50% off and 85% right in sign). RPBE met it. Trends between faces are barely tested. No measured case had a halogen, a precursor or a large ligand, or was on Mo or a silicide.", "Against 9 binding energies of H, O and small molecules on Ru, Rh and Ir, derived from measurements, the mean absolute error was 0.33 eV (29% of the mean size) in rev-vdW-DF2, 0.49 (43%) in r²SCAN+rVV10, 0.33 (29%) in optB88-vdW and 0.29 (25%) in RPBE. In rev-vdW-DF2, all of them were too strong. RPBE's error is mostly that of NH₃ and two alkanes, which it binds too weakly or not at all. In rev-vdW-DF2, 7 differences between them of over 0.2 eV (0.61 on average) were 25% off, and 100% had the right sign. So rev-vdW-DF2 missed our pass mark (0.2 eV and 25%, with differences under 50% off and 85% right in sign). Trends between faces are barely tested. No measured case had a halogen, a precursor or a large ligand, or was on Mo or a compound."], "this_network": {"fragments": 98, "steps": {"with a saddle": 176, "with no saddle on their lowest proposed path": 1, "with an estimated top": 8, "dropped, since a fragment of theirs falls apart by itself": 1}, "layers": 11}, "how_steps_are_given": "Each functional's list is the reaction energy and the barrier (electronic, in eV), and log10 of the rate constant per second at 200, 300 and 400 °C. All are for the bare face, and count from reactants that lie apart, so crowding changes them. A rate is the constant times each reactant's coverage, and a landing's is for one site at its dose's pressure. The bonds and the prefactor are rev-vdW-DF2's, and the prefactor goes with the electronic barrier at 300 °C. The lists of fastest steps rank only scissions, chosen transfers and desorption, and not additions or most other reverse steps, which may be faster.", "cycle": {"simulation": "rev-vdW-DF2's at 400 °C", "outcome": "no growth of Mo, with solid MoO2 favoured", "route": "A closed route for one unit of film, which doesn't run at any useful rate. It's pieced together from the commonest steps in any of that simulation's cycles, with a preference for taking up a co-reactant and for ordinary by-products.", "net": {"reaction": "MoO2(acac)2(g) + 1/6 O3(g) → Mo(s) + 7/2 CH3CHO(g) + 3 CO(g)", "electronic energy, and free energy at 200, 300 and 400 °C with each gas at 1 bar, in eV": {"rev-vdW-DF2": [5.47, 0.76, -0.13, -1.0], "r²SCAN+rVV10": [5.94, 1.23, 0.35, -0.53], "optB88-vdW": [5.55, 0.84, -0.04, -0.92], "RPBE": [3.93, -0.78, -2.54]}, "by_other_methods": {"about": "Enthalpy at 298 K, partly from measurement. The gases and the solid's free atoms are in each method, in Gaussians, with rev-vdW-DF2's vibrations. The atoms condense by their elements' measured enthalpies of sublimation (CRC Handbook, 2000), and a compound forms from its elements in rev-vdW-DF2. It has no spin–orbit coupling, whose lowering of a heavy atom would put deposition further downhill. No rate or simulation uses it. Against the tabulated enthalpies of 12 reductions of gaseous halides and oxides by H₂, the mean absolute error was 0.46 eV (20% of the mean size) in ωB97M-V, 0.55 (23%) in ωB97M(2) and 0.35 (15%) in CCSD(T). So ωB97M-V missed our pass mark (0.5 eV and 15%). On the 26 reactions by which the slabs' methods were checked, the mean absolute error was 0.72 eV (21% of the mean size) in ωB97M-V, 0.85 (25%) in ωB97M(2) and 0.32 (9.4%) in CCSD(T). On the 3 that burn ligands, the mean absolute error was 1.68 eV (2.7% of the mean size) in ωB97M-V, 1.68 (2.7%) in ωB97M(2) and 0.32 (2.1%) in CCSD(T) (on the 1 that gave a value). No scored case had Rh or Ir.", "enthalpy_at_25_°C_eV": {"CCSD(T)": 2.75, "ωB97M-V": 2.35, "ωB97M(2)": 3.24}}}, "doses": [{"dose": "MoO2(acac)2", "sum": "MoO2(acac)2(g) → Mo(s) + 7/2 CH3CHO(g) + 3/2 C2* + 5/2 O*", "steps": [{"step": "MoO2(acac)2(g) → MoO2(acac)2*", "rev-vdW-DF2": [-6.0, 0.0, 3.7, 3.6, 3.6], "r²SCAN+rVV10": [-6.67, 0.0, 3.7, 3.6, 3.6], "optB88-vdW": [-5.95, 0.0, 3.7, 3.6, 3.6], "RPBE": [-2.74, 0.0, 3.7, 3.6, 3.6]}, {"step": "MoO2(acac)2* → MoO2(acac)* + acac*", "rev-vdW-DF2": [0.04, 12.0, 12.1, 12.2], "r²SCAN+rVV10": [-1.7, 0.09, 11.5, 11.7, 11.8], "optB88-vdW": [-1.32, 0.04, 12.1, 12.2, 12.3], "RPBE": [-0.49, 0.23, 10.1, 10.5, 10.8], "bonds_at_the_saddle": "Mo–O 2.63 Å", "log10_prefactor": 12.5}, {"step": "MoO2(acac)* → MoO(acac)* + O*", "rev-vdW-DF2": [-0.91, 0.22, 10.4, 10.9, 11.3], "r²SCAN+rVV10": [-0.95, 0.3, 9.6, 10.2, 10.7], "optB88-vdW": [-1.0, 0.12, 11.5, 11.8, 12.0], "RPBE": [-1.32, 0.0, 13.0, 13.1, 13.1], "bonds_at_the_saddle": "Mo–O 2.63 Å", "log10_prefactor": 12.9}, {"step": "MoO(acac)* → MoO* + acac*", "rev-vdW-DF2": [0.57, 0.98, 2.5, 4.3, 5.6], "r²SCAN+rVV10": [0.58, 1.04, 1.8, 3.7, 5.1], "optB88-vdW": [0.51, 0.91, 3.1, 4.8, 6.0], "RPBE": [0.62, 1.09, 1.2, 3.3, 4.7], "bonds_at_the_saddle": "Mo–O 2.86 Å", "log10_prefactor": 12.9}, {"step": "MoO* → Mo(s) + O*, as at a kink, with no saddle by assumption", "reaction_energy_eV": {"rev-vdW-DF2": -1.58, "r²SCAN+rVV10": -1.63, "optB88-vdW": -1.51, "RPBE": -1.52}}, {"step": "acac* → CH3C(CH)O* + CH3CO*", "times": "7/2", "rev-vdW-DF2": [-0.4, 0.47, 8.3, 9.2, 9.8], "r²SCAN+rVV10": [-0.48, 0.45, 8.5, 9.3, 9.8], "optB88-vdW": [-0.31, 0.49, 8.1, 9.0, 9.6], "RPBE": [-0.47, 0.41, 8.9, 9.7, 10.2], "bonds_at_the_saddle": "C–C 1.96 Å", "log10_prefactor": 13.3}, {"step": "CH3C(CH)O* → CH3CCH* + O*", "times": "7/2", "rev-vdW-DF2": [-2.28, 0.11, 12.0, 12.1, 12.3], "r²SCAN+rVV10": [-2.43, 0.1, 12.1, 12.3, 12.4], "optB88-vdW": [-2.29, 0.11, 12.0, 12.2, 12.3], "RPBE": [-2.24, 0.18, 11.2, 11.5, 11.7], "bonds_at_the_saddle": "C–O 1.62 Å", "log10_prefactor": 13.1}, {"step": "CH3CCH* → CH2CCH* + H*", "times": "7/2", "rev-vdW-DF2": [0.11, 0.67, 7.2, 8.2, 8.9], "r²SCAN+rVV10": [0.1, 0.7, 6.8, 7.9, 8.6], "optB88-vdW": [0.16, 0.74, 6.4, 7.5, 8.3], "RPBE": [0.22, 0.77, 6.0, 7.2, 8.1], "bonds_at_the_saddle": "C–H 1.64 Å", "log10_prefactor": 14.1}, {"step": "CH2CCH* → CHCCH* + H*", "times": "7/2", "rev-vdW-DF2": [-0.33, 0.69, 7.1, 8.1, 8.8], "r²SCAN+rVV10": [-0.42, 0.66, 7.4, 8.4, 9.1], "optB88-vdW": [-0.25, 0.81, 5.9, 7.1, 8.0], "RPBE": [-0.17, 0.85, 5.4, 6.7, 7.6], "bonds_at_the_saddle": "C–H 1.44 Å", "log10_prefactor": 14.2}, {"step": "CHCCH* → CHC* + CH*", "times": "7/2", "rev-vdW-DF2": [-0.78, 0.51, 7.9, 8.9, 9.5], "r²SCAN+rVV10": [-0.92, 0.51, 8.0, 8.9, 9.6], "optB88-vdW": [-0.83, 0.51, 8.0, 9.0, 9.6], "RPBE": [-0.83, 0.5, 8.1, 9.0, 9.6], "bonds_at_the_saddle": "C–C 1.96 Å", "log10_prefactor": 13.4}, {"step": "CHC* → C2* + H*", "times": "7/2", "rev-vdW-DF2": [-0.15, 1.0, 3.8, 5.5, 6.6], "r²SCAN+rVV10": [-0.21, 1.02, 3.6, 5.3, 6.5], "optB88-vdW": [-0.14, 1.05, 3.3, 5.1, 6.3], "RPBE": [-0.1, 1.05, 3.3, 5.0, 6.3], "bonds_at_the_saddle": "C–H 1.39 Å", "log10_prefactor": 14.3}, {"step": "CH* → C* + H*", "times": "2", "rev-vdW-DF2": [-0.01, 1.11, 2.3, 4.2, 5.5], "r²SCAN+rVV10": [-0.03, 1.18, 1.5, 3.5, 4.9], "optB88-vdW": [0.04, 1.17, 1.6, 3.6, 5.0], "RPBE": [0.16, 1.24, 0.9, 3.0, 4.5], "bonds_at_the_saddle": "C–H 1.53 Å", "log10_prefactor": 13.9}, {"step": "CH3CO* + H* → CH3CHO*", "times": "7/2", "rev-vdW-DF2": [0.57, 0.86, 3.8, 5.5, 6.6], "r²SCAN+rVV10": [0.6, 0.92, 3.3, 5.0, 6.2], "optB88-vdW": [0.55, 0.87, 3.8, 5.4, 6.6], "RPBE": [0.52, 0.82, 4.2, 5.8, 6.9], "bonds_at_the_saddle": "C–H 1.57 Å", "log10_prefactor": 13.1}, {"step": "CH3CHO* → CH3CHO(g)", "times": "7/2", "rev-vdW-DF2": [2.13, 2.13, -4.5, -0.7, 2.0], "r²SCAN+rVV10": [2.4, 2.4, -7.4, -3.1, 0.0], "optB88-vdW": [2.1, 2.1, -4.2, -0.4, 2.3], "RPBE": [1.13, 1.13, 6.1, 8.1, 9.5], "log10_prefactor": 18.1}, {"step": "2 C* → C2*", "rev-vdW-DF2": [-0.13, 1.65, -4.3, -1.3, 0.9], "r²SCAN+rVV10": [-0.1, 1.72, -5.0, -1.9, 0.4], "optB88-vdW": [-0.21, -3.5, -0.6, 1.4], "RPBE": [-0.35, 1.39, -1.5, 1.1, 2.8], "bonds_at_the_saddle": "C–C 2.06 Å", "log10_prefactor": 13.2}, {"step": "C2* + O* → CCO*", "times": "3", "rev-vdW-DF2": [2.17, 2.7, -15.2, -10.2, -6.7], "r²SCAN+rVV10": [2.36, 2.87, -17.0, -11.7, -8.0], "optB88-vdW": [2.22, 2.74, -15.7, -10.6, -7.0], "RPBE": [1.98, 2.7, -15.2, -10.2, -6.7], "bonds_at_the_saddle": "C–O 1.58 Å", "log10_prefactor": 13.5}, {"step": "CCO* + CH* → CHC(C)O*", "times": "3/2", "rev-vdW-DF2": [0.78, 1.3, -1.6, 0.8, 2.5], "r²SCAN+rVV10": [0.86, 1.37, -2.3, 0.3, 2.1], "optB88-vdW": [0.8, 1.32, -1.7, 0.7, 2.4], "RPBE": [0.98, 1.48, -3.5, -0.7, 1.2], "bonds_at_the_saddle": "C–C 1.98 Å", "log10_prefactor": 12.3}, {"step": "CHC(C)O* + H* → CH2C(C)O*", "times": "3/2", "rev-vdW-DF2": [-0.09, 0.91, 3.2, 4.9, 6.2], "r²SCAN+rVV10": [-0.02, 1.02, 2.0, 3.9, 5.3], "optB88-vdW": [-0.2, 0.91, 3.2, 5.0, 6.2], "RPBE": [-0.22, 0.92, 3.1, 4.9, 6.1], "bonds_at_the_saddle": "C–H 1.67 Å", "log10_prefactor": 13.0}, {"step": "CH2C(C)O* + CCO* → CH2C(O)CC(C)O*", "times": "3/2", "rev-vdW-DF2": [0.4, 1.05, 1.8, 3.8, 5.2], "r²SCAN+rVV10": [0.35, 1.18, 0.4, 2.6, 4.2], "optB88-vdW": [0.44, 1.03, 2.0, 4.0, 5.3], "RPBE": [0.71, 1.01, 2.2, 4.1, 5.5], "bonds_at_the_saddle": "C–C 1.93 Å", "log10_prefactor": 13.0}, {"step": "CH2C(O)CC(C)O* + H* → CH2C(O)CC(CH)O*", "times": "3/2", "rev-vdW-DF2": [0.36, 0.5, 2.7, 4.2], "r²SCAN+rVV10": [0.43, 1.29, -0.8, 1.6, 3.3], "optB88-vdW": [0.36, 1.18, 0.3, 2.5, 4.1], "RPBE": [0.34, 1.15, 0.7, 2.8, 4.3], "bonds_at_the_saddle": "C–H 1.52 Å", "log10_prefactor": 12.9}, {"step": "CH2C(O)CC(CH)O* + H* → CH3C(O)CC(CH)O*", "times": "3/2", "rev-vdW-DF2": [-0.01, 0.86, 3.8, 5.4, 6.5], "r²SCAN+rVV10": [0.07, 0.98, 2.5, 4.4, 5.7], "optB88-vdW": [-0.07, 0.89, 3.5, 5.2, 6.4], "RPBE": [-0.18, 0.82, 4.2, 5.7, 6.8], "bonds_at_the_saddle": "C–H 1.51 Å", "log10_prefactor": 13.0}, {"step": "CH3C(O)CC(CH)O* + H* → CH3C(O)CC(CH2)O*", "times": "3/2", "rev-vdW-DF2": [0.21, 1.05, 1.7, 3.7, 5.1], "r²SCAN+rVV10": [0.36, 1.2, 0.1, 2.4, 4.0], "optB88-vdW": [0.07, 1.06, 1.7, 3.7, 5.1], "RPBE": [0.0, 1.0, 2.3, 4.2, 5.6], "bonds_at_the_saddle": "C–H 1.62 Å", "log10_prefactor": 13.0}, {"step": "CH3C(O)CC(CH2)O* + H* → CH3C(O)CC(CH3)O*", "times": "3/2", "rev-vdW-DF2": [0.85, 3.9, 5.5, 6.7], "r²SCAN+rVV10": [0.31, 0.93, 3.1, 4.8, 6.1], "optB88-vdW": [0.15, 0.88, 3.6, 5.2, 6.4], "RPBE": [-0.01, 0.84, 4.1, 5.6, 6.8], "bonds_at_the_saddle": "C–H 1.45 Å", "log10_prefactor": 13.0}, {"step": "CH3C(O)CC(CH3)O* + H* → acac*", "times": "3/2", "rev-vdW-DF2": [0.52, 1.01, 2.0, 3.8, 5.2], "r²SCAN+rVV10": [0.54, 0.95, 2.5, 4.3, 5.6], "optB88-vdW": [0.47, 1.07, 1.3, 3.3, 4.7], "RPBE": [0.58, 0.4, 2.5, 4.0], "bonds_at_the_saddle": "C–H 1.56 Å", "log10_prefactor": 12.7}]}, {"dose": "O3", "sum": "1/6 O3(g) + 3/2 C2* + 5/2 O* → 3 CO(g)", "steps": [{"step": "O3(g) → 3 O*", "times": "1/6", "note": "No minimum was found for O3*, whose pieces stand for it.", "rev-vdW-DF2": [-14.06, 0.0, 5.1, 5.0, 5.0], "r²SCAN+rVV10": [-15.0, 0.0, 5.1, 5.0, 5.0], "optB88-vdW": [-14.25, 0.0, 5.1, 5.0, 5.0], "RPBE": [-12.78, 0.0, 5.1, 5.0, 5.0]}, {"step": "C2* + O* → CCO*", "times": "3/2", "values": "as above"}, {"step": "CCO* → CO* + C*", "times": "3/2", "rev-vdW-DF2": [-0.3, 0.84, 4.9, 6.4, 7.5], "r²SCAN+rVV10": [-0.37, 0.89, 4.4, 6.1, 7.2], "optB88-vdW": [-0.3, 0.79, 5.4, 6.9, 7.9], "RPBE": [-0.23, 0.64, 7.0, 8.2, 9.1], "bonds_at_the_saddle": "C–C 1.78 Å", "log10_prefactor": 13.9}, {"step": "C* + O* → CO*", "times": "3/2", "rev-vdW-DF2": [1.73, 2.56, -13.8, -9.0, -5.7], "r²SCAN+rVV10": [1.88, 2.79, -16.1, -11.0, -7.4], "optB88-vdW": [1.71, 2.54, -13.5, -8.8, -5.5], "RPBE": [1.4, 2.42, -12.3, -7.8, -4.7], "bonds_at_the_saddle": "C–O 1.88 Å", "log10_prefactor": 13.5}, {"step": "CO* → CO(g)", "times": "3", "rev-vdW-DF2": [1.97, 1.97, -4.7, -1.1, 1.4], "r²SCAN+rVV10": [2.17, 2.17, -6.7, -2.8, -0.1], "optB88-vdW": [1.91, 1.91, -4.0, -0.5, 1.8], "RPBE": [1.45, 1.45, 0.9, 3.5, 5.3], "log10_prefactor": 16.2}]}]}, "competing_reactions": {"fastest_steps_of_each_reactant_and_ligand": {"MoO2(acac)2*": [{"step": "MoO2(acac)2* → MoO2(acac)* + acac*", "values": "as above"}, {"step": "MoO2(acac)2* → MoO(acac)2* + O*", "rev-vdW-DF2": [10.6, 10.9, 11.2], "r²SCAN+rVV10": [-1.76, 0.24, 10.1, 10.5, 10.8], "optB88-vdW": [-1.47, 0.2, 10.5, 10.8, 11.1], "RPBE": [-0.64, 0.46, 7.7, 8.5, 9.1], "bonds_at_the_saddle": "Mo–O 2.32 Å", "log10_prefactor": 12.6}, {"step": "MoO2(acac)2* → MoO2(CH3C(O)CC(CH3)O)(acac)* + H*", "rev-vdW-DF2": [7.8, 8.7, 9.3], "r²SCAN+rVV10": [-1.36, 0.68, 6.9, 7.9, 8.6], "optB88-vdW": [-0.97, 0.68, 6.9, 7.9, 8.7], "RPBE": [0.07, 0.7, 6.6, 7.7, 8.5], "bonds_at_the_saddle": "C–H 1.57 Å", "log10_prefactor": 13.9}, {"step": "MoO2(acac)2* → MoO2(acac)2(g)", "rev-vdW-DF2": [6.0, 6.0, -42.7, -31.5, -23.7], "r²SCAN+rVV10": [6.67, 6.67, -49.8, -37.4, -28.7], "optB88-vdW": [5.95, 5.95, -42.2, -31.1, -23.3], "RPBE": [2.74, 2.74, -8.0, -2.9, 0.7], "log10_prefactor": 21.3}], "acac*": [{"step": "acac* → CH3CCHC(CH3)O* + O*", "rev-vdW-DF2": [-1.75, 0.35, 10.2, 10.7, 11.1], "r²SCAN+rVV10": [-1.87, 0.32, 10.5, 11.0, 11.3], "optB88-vdW": [-1.69, 0.42, 9.4, 10.1, 10.6], "RPBE": [0.46, 9.0, 9.7, 10.2], "bonds_at_the_saddle": "C–O 1.85 Å", "log10_prefactor": 13.8}, {"step": "acac* → CH3C(O)CC(CH3)O* + H*", "rev-vdW-DF2": [-0.52, 0.48, 9.3, 10.0, 10.5], "r²SCAN+rVV10": [-0.54, 0.42, 10.0, 10.6, 11.0], "optB88-vdW": [-0.47, 0.6, 8.1, 9.0, 9.6], "RPBE": [-0.58, 0.58, 8.3, 9.2, 9.8], "bonds_at_the_saddle": "C–H 1.56 Å", "log10_prefactor": 14.3}, {"step": "acac* → CH3C(CH)O* + CH3CO*", "values": "as above"}]}, "the_precursor_alone": {"about": "One dose and purge of the precursor on the clean face at 400 °C, in rev-vdW-DF2's simulation.", "gases_given_off_less_taken_up_per_nm2": {"H2(g)": 6.5, "MoO2(acac)2(g)": -0.93, "CO(g)": 0.32}, "left_on_each_nm2": {"O*": 5.2, "C2*": 4.1, "C*": 0.69}, "one_of_its_routes": "MoO2(acac)2(g) → Mo(s) + 7 H2(g) + 5 C2* + 6 O*", "steps": [{"step": "MoO2(acac)2(g) → MoO2(acac)2*", "values": "as above"}, {"step": "MoO2(acac)2* → MoO2(acac)* + acac*", "values": "as above"}, {"step": "MoO2(acac)* → MoO(acac)* + O*", "values": "as above"}, {"step": "MoO(acac)* → MoO* + acac*", "values": "as above"}, {"step": "acac* → CH3C(O)CC(CH3)O* + H*", "times": "2", "values": "as above"}, {"step": "CH3C(O)CC(CH3)O* → CH3CCC(CH3)O* + O*", "times": "2", "rev-vdW-DF2": [-1.7, 0.3, 9.8, 10.3, 10.7], "r²SCAN+rVV10": [-1.89, 0.22, 10.7, 11.1, 11.3], "optB88-vdW": [0.32, 9.7, 10.2, 10.6], "RPBE": [-1.64, 0.47, 8.0, 8.9, 9.4], "bonds_at_the_saddle": "C–O 1.88 Å", "log10_prefactor": 13.0}, {"step": "CH3CCC(CH3)O* → CH3CCCCH3* + O*", "times": "2", "rev-vdW-DF2": [-1.42, 0.23, 10.9, 11.2, 11.5], "r²SCAN+rVV10": [-1.5, 0.27, 10.5, 11.0, 11.3], "optB88-vdW": [-1.4, 0.22, 11.0, 11.3, 11.6], "RPBE": [-1.36, 0.24, 10.8, 11.2, 11.5], "bonds_at_the_saddle": "C–O 1.80 Å", "log10_prefactor": 13.3}, {"step": "CH3CCCCH3* → CH3CCCCH2* + H*", "times": "2", "rev-vdW-DF2": [-0.1, 0.6, 7.8, 8.7, 9.3], "r²SCAN+rVV10": [-0.15, 0.62, 7.5, 8.5, 9.1], "optB88-vdW": [-0.08, 0.67, 7.0, 8.0, 8.8], "RPBE": [-0.01, 0.68, 6.9, 8.0, 8.7], "bonds_at_the_saddle": "C–H 1.60 Å", "log10_prefactor": 13.9}, {"step": "CH3CCCCH2* → CH3CCCCH* + H*", "times": "2", "rev-vdW-DF2": [-0.72, 0.41, 9.8, 10.4, 10.7], "r²SCAN+rVV10": [-0.86, 0.34, 10.6, 11.0, 11.2], "optB88-vdW": [-0.63, 0.53, 8.5, 9.3, 9.8], "RPBE": [-0.56, 0.56, 8.2, 9.0, 9.6], "bonds_at_the_saddle": "C–H 1.46 Å", "log10_prefactor": 13.9}, {"step": "CH3CCCCH* → CH2CCCCH* + H*", "times": "2", "rev-vdW-DF2": [0.05, 0.62, 7.6, 8.5, 9.2], "r²SCAN+rVV10": [0.02, 0.64, 7.3, 8.3, 9.0], "optB88-vdW": [0.07, 0.69, 6.9, 7.9, 8.7], "RPBE": [0.15, 0.73, 6.5, 7.6, 8.4], "bonds_at_the_saddle": "C–H 1.58 Å", "log10_prefactor": 14.0}, {"step": "CH2CCCCH* → CHCCCCH* + H*", "times": "2", "rev-vdW-DF2": [-0.5, 0.52, 8.6, 9.3, 9.8], "r²SCAN+rVV10": [-0.64, 0.45, 9.3, 9.9, 10.3], "optB88-vdW": [-0.39, 0.67, 7.0, 8.0, 8.7], "RPBE": [-0.34, 0.69, 6.8, 7.8, 8.5], "bonds_at_the_saddle": "C–H 1.46 Å", "log10_prefactor": 13.8}, {"step": "CHCCCCH* → CHCCC* + CH*", "times": "2", "rev-vdW-DF2": [-0.7, 0.53, 8.0, 9.0, 9.6], "r²SCAN+rVV10": [-0.81, 0.53, 8.1, 9.0, 9.7], "optB88-vdW": [-0.76, 0.51, 8.2, 9.1, 9.7], "RPBE": [-0.75, 0.52, 8.1, 9.0, 9.7], "bonds_at_the_saddle": "C–C 1.97 Å", "log10_prefactor": 13.6}, {"step": "CHCCC* → CHC* + C2*", "times": "2", "rev-vdW-DF2": [-0.93, 0.56, 7.3, 8.3, 9.0], "r²SCAN+rVV10": [-1.02, 0.61, 6.8, 7.9, 8.7], "optB88-vdW": [-0.99, 0.56, 7.4, 8.4, 9.1], "RPBE": [-0.98, 0.57, 7.2, 8.2, 9.0], "bonds_at_the_saddle": "C–C 1.91 Å", "log10_prefactor": 13.3}, {"step": "CHC* → C2* + H*", "times": "2", "values": "as above"}, {"step": "MoO* → Mo(s) + O*, as at a kink, with no saddle by assumption", "values": "as above"}, {"step": "CH* → C* + H*", "times": "2", "values": "as above"}, {"step": "2 C* → C2*", "values": "as above"}, {"step": "2 H* → H2*, with no saddle by assumption", "times": "7", "note": "Many starts of H2* fell apart as they relaxed on the learned potential PET-MAD, so the simulation lets it split and rejoin with no saddle, beside any path that has one. DFT didn't test that.", "reaction_energy_eV": {"rev-vdW-DF2": 1.01, "r²SCAN+rVV10": 1.13, "optB88-vdW": 0.99, "RPBE": 0.95}}, {"step": "H2* → H2(g)", "times": "7", "rev-vdW-DF2": [0.4, 0.4, 10.5, 11.1, 11.6], "r²SCAN+rVV10": [0.49, 0.49, 9.5, 10.3, 10.9], "optB88-vdW": [0.35, 0.35, 11.0, 11.6, 11.9], "RPBE": [0.21, 0.21, 12.6, 12.8, 13.0], "log10_prefactor": 14.7}]}, "by_thermodynamics": {"about": "Each reactant's most favourable overall reaction by itself or with the film, whatever its rate, among the calculated solids and this network's gases, by rev-vdW-DF2's free energy at 300 °C.", "MoO2(acac)2": {"reaction": "22 Mo(s) + MoO2(acac)2(g) → 10 Mo2C(s) + 3 MoO2(s) + 7 H2(g)", "electronic energy, and free energy at 200, 300 and 400 °C with each gas at 1 bar, in eV": {"rev-vdW-DF2": [-9.83, -14.19, -14.71, -15.26], "r²SCAN+rVV10": [-9.15, -13.51, -14.02, -14.58], "optB88-vdW": [-9.86, -14.22, -14.74, -15.29], "RPBE": [-4.79, -9.15, -9.66, -10.22]}, "agreement": "The functionals agree on the sign at 300 °C, where they differ by up to 5.08 eV, or 38% of its mean size."}, "O3": {"reaction": "3/2 Mo(s) + O3(g) → 3/2 MoO2(s)", "electronic energy, and free energy at 200, 300 and 400 °C with each gas at 1 bar, in eV": {"rev-vdW-DF2": [-10.72, -9.65, -9.43, -9.23], "r²SCAN+rVV10": [-11.53, -10.45, -10.24, -10.03], "optB88-vdW": [-11.21, -10.13, -9.92, -9.71], "RPBE": [-9.26, -8.18, -7.97, -7.76]}, "agreement": "The functionals agree on the sign at 300 °C, where they differ by up to 2.27 eV, or 24% of its mean size."}}, "decomposition_in_the_gas": {"method": "Single points in Gaussian bases in our DFT code, on PBE0-D3(BJ) structures, for the single steps that a search with the learned potential OrbMol-v2 found likeliest. Saddles have transition-state theory's rates, and bonds that break without one a ceiling, from rejoining at every collision. The rates are for 10 Pa of the vapour in 100 Pa of N2, and are forward ones alone, so less is lost where the products rejoin. Surfaces, chains and routes of several steps aren't counted, and can be far faster. Against 5 measured rates of silanes' and aluminium alkyls' eliminations at high pressure, the rates were off by a mean factor of 18.1 in ωB97M-V, 19.8 in PBE0-D3(BJ) and 86.0 in r²SCAN-D4. As free-energy barriers, in ωB97M-V, 8 differences between them of over 0.2 eV (0.68 on average) were 29% off, and 100% had the right sign. So ωB97M-V missed our pass mark (tenfold, with differences under 50% off and 85% right in sign). No transition metal's rate was checked, nor the slowing at low pressure. These rates aren't in the simulation.", "MoO2(acac)2": {"fastest_at_400_°C": "MoO2(acac)2 → MoO2(CH3C(O)CHC(CH2)O) + Hacac", "log10 of the calculated channels' forward rate per second at 200, 300 and 400 °C": {"ωB97M-V": [-7.6, -4.1, -1.4], "PBE0-D3(BJ)": [-6.2, -2.9, -0.6], "r²SCAN-D4": [-5.9, -2.7, -0.4], "ωB97M(2)": [-8.1, -4.5, -2.0], "CCSD(T)": [-8.0, -4.4, -1.9]}}, "O3": {"fastest_at_400_°C": "O3 → O2 + O", "log10 of a ceiling on the calculated channels' forward rate per second at 200, 300 and 400 °C": {"ωB97M-V": [0.5, 1.8, 2.7], "PBE0-D3(BJ)": [0.5, 1.8, 2.7], "r²SCAN-D4": [-1.4, 0.2, 1.4], "ωB97M(2)": [0.3, 1.6, 2.5], "CCSD(T)": [-1.6, 0.1, 1.3]}}}}, "simulated_growth": {"about": "Simulated every 25 °C. Growth is the metal's atoms a nm² in the last cycle, and counts from 0.15. It's unlimited, as in chemical vapour deposition, if it's over 30 or if a dose of the precursor by itself still deposits over a quarter as much after 200 to 1,900 s of it, on the shared steps, which lack any traps or routes that this cycle's add. That deposit may then still be changing, by tenfold or more. What one reactant deposits otherwise is named at about that share, and etching is a net loss of the metal. Such rates assume an endless supply of gas. Self-limited growth needn't be saturated, since the cycle may clear the residues that stop a reactant by itself. A window is where growth is self-limited, the metal's share of the deposit is within 9 at.% of the film's, the precursor doesn't go on depositing with its residues, and no foreign solid is named. One is named only if it's favoured at the end of every dose (in unlimited growth, of the precursor's), among the elements and the incomplete set of compounds, nearly all binary, that were calculated. The face also has to hold over one atom a nm² of each of its foreign elements, even if only in whole ligands, so a solid may be favoured within a window too. Of several, the one that gains most for each of its atoms is named, though another may be more stable. All four functionals put every checked deposition from a halide, a carbonyl or RuO4 too far uphill, by about half of its enthalpy's mean size, so a lack of growth, or etching, may be false even where they agree.", "doubt": "The precursor's carbon has no sink in the model's main runs, so any that stays shuts the face, and limits the growth by assumption. A lack of deposition by the precursor alone, or a window's upper end, is therefore no sign that it's stable. In the other limit, if its carbon can also become graphite with no barrier, which may be too easy, the precursor alone first goes on depositing at 625 °C in rev-vdW-DF2. Only bare C atoms and chains become graphite, so any other fragments can jam the face, and delay that by over 100 K. Near or below the simulated amounts of O*, DFT's layers rebuild the face or react, so their saturation is unsure, and a real face may go on reacting.", "rev-vdW-DF2": {"outcomes": {"50 to 75 °C": "no growth of Mo, with solid C favoured", "100 to 200 °C": "no growth of Mo, with solid MoO2 favoured", "225 to 275 °C": "no growth of Mo, with solid C favoured", "300 to 650 °C": "no growth of Mo, with solid MoO2 favoured"}, "°C": [100, 150, 200, 250, 300, 350, 400], "Mo in a cycle": [0, 0, 0, 0, 0, 0, 0], "Mo from the precursor alone, with no sink for its carbon": [0, 0, 0, 0, 0, 0, 0], "Mo from the precursor alone, if its residues can form solids, and its carbon graphite, with no barrier": [0, 0, 0.011, 0, 0, 0, 0], "C left in broken ligands by its first dose": [5.0, 6.1, 9.4, 9.3, 9.2, 9.0, 9.0], "at_400_°C_where_the_cycles_give_no_growth": {"left_on_each_nm2": {"O*": 15}}}, "r²SCAN+rVV10": {"outcomes": {"50 to 100 °C": "no growth of Mo, with solid C favoured", "125 to 650 °C": "no growth of Mo, with solid MoO2 favoured"}, "°C": [100, 150, 200, 250, 300, 350, 400], "Mo in a cycle": [0, 0, 0, 0, 0, 0, 0], "Mo from the precursor alone, with no sink for its carbon": [0, 0, 0, 0, 0, 0, 0], "Mo from the precursor alone, if its residues can form solids, and its carbon graphite, with no barrier": [0, 0.014, 0.014, 0, 0, 0, 0], "C left in broken ligands by its first dose": [5.1, 5.8, 9.4, 9.3, 9.3, 9.1, 9.0], "at_400_°C_where_the_cycles_give_no_growth": {"left_on_each_nm2": {"O*": 15}}}, "optB88-vdW": {"outcomes": {"50 °C": "no growth of Mo, with solid C favoured", "75 to 150 °C": "no growth of Mo, with solid MoO2 favoured", "175 to 300 °C": "no growth of Mo, with solid C favoured", "325 to 650 °C": "no growth of Mo, with solid MoO2 favoured"}, "°C": [100, 150, 200, 250, 300, 350, 400], "Mo in a cycle": [0, 0, 0, 0, 0, 0, 0], "Mo from the precursor alone, with no sink for its carbon": [0, 0, 0, 0, 0, 0, 0], "Mo from the precursor alone, if its residues can form solids, and its carbon graphite, with no barrier": [0, 0.0066, 0, 0, 0, 0], "C left in broken ligands by its first dose": [5.7, 9.7, 9.6, 9.3, 9.1, 8.8, 8.9], "at_400_°C_where_the_cycles_give_no_growth": {"left_on_each_nm2": {"O*": 16}}}, "RPBE": {"outcomes": {"50 to 200 °C": "no growth of Mo, with solid C favoured", "225 to 650 °C": "no growth of Mo, with solid Mo4O11 favoured"}, "°C": [100, 150, 200, 250, 300, 350, 400], "Mo in a cycle": [0, 0, 0, 0, 0, 0, 0], "Mo from the precursor alone, with no sink for its carbon": [0, 0, 0, 0, 0, 0, 0], "Mo from the precursor alone, if its residues can form solids, and its carbon graphite, with no barrier": [0, 0, 0, 0, 0, 0, 0], "C left in broken ligands by its first dose": [5.4, 7.1, 6.7, 5.6, 4.7, 4.5, 4.4], "at_400_°C_where_the_cycles_give_no_growth": {"left_on_each_nm2": {"O*": 14}}}, "rev-vdW-DF2, if every adsorbate crowds every other": {"50 °C": "no growth of Mo, with solid MoO2 favoured", "75 to 325 °C": "no growth of Mo, with solid C favoured", "350 to 650 °C": "no growth of Mo, with solid MoO2 favoured"}}, "one_simulated_cycle": {"about": "Cycle 3 of rev-vdW-DF2's simulation at 400 °C, on each nm². Only the largest amounts are given.", "doses": [{"dose": "MoO2(acac)2", "gases_given_off_less_taken_up": {"O2(g)": 0.025}, "left_after_its_purge": {"O*": 15}}, {"dose": "O3", "gases_given_off_less_taken_up": {"O2(g)": 22000000, "O3(g)": -15000000}, "left_after_its_purge": {"O*": 15}}]}, "simulated_window_up_to_400_°C": {"rev-vdW-DF2": "none", "r²SCAN+rVV10": "none", "optB88-vdW": "none", "RPBE": "none", "agreement": "No functional has one.", "rev-vdW-DF2, if every adsorbate crowds every other": "none"}}